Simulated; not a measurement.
{"formula": "Ag2CdGeTe2Se2", "space_group": "C2", "property": "electric field gradients and quadrupole couplings", "method": {"name": "r²SCAN+rVV10", "program": "dft", "known_error": "In our tests on 74 crystals, 83 quadrupole couplings of various elements lay typically 10% from the measured ones, and within 25% four times in five, though small ones can be far off."}, "notes": ["The gradients are for atoms at rest. Vzz is the tensor's principal value of largest size. A coupling is the size of eQVzz/h, for the isotope's tabulated quadrupole moment Q (Stone, IAEA, INDC(NDS)-0833, 2021).", "Spin–orbit coupling is left out, which can move the gradients at and beside Te. In our tests it moved some heavy elements' by next to nothing, and Bi's in Bi₂Se₃ by over half.", "The remaining notes are on the crystal's structure and ground state.", "The ground state's two gaps alone don't show whether spin–orbit coupling has inverted the bands.", "r²SCAN+rVV10 puts Cu's and Ag's filled d levels too high, so such a compound's gap is typically 0.6 to 1.1 eV too narrow, and can close.", "With spin–orbit coupling a gap in r²SCAN+rVV10 is usually too narrow, unless the bands are inverted, so it needn't be nearer the real one than the gap without."], "values": {"sites": {"Ag": {"Vzz_1e21_V_per_m2": -4.52, "asymmetry": 0.46}, "Cd": {"Vzz_1e21_V_per_m2": 5.59, "asymmetry": 0.1}, "Ge": {"Vzz_1e21_V_per_m2": -0.21, "asymmetry": 0.11, "Vzz_axis": "at 58° to its shortest bond (to Se)", "isotope": "73Ge", "quadrupole_coupling_size_MHz": 0.972, "highest_NQR_line_MHz": 0.162}, "Te": {"Vzz_1e21_V_per_m2": 45.9, "asymmetry": 0.41}, "Se": {"Vzz_1e21_V_per_m2": 28.7, "asymmetry": 0.44}}}, "structure": {"cell": {"a": 13.625, "b": 6.096, "c": 6.067, "beta": 115.02}, "sites": [["Ag", "4c", 0.2481, 0, 0.2837], ["Cd", "2a", 0, 0.5347, 0], ["Ge", "2b", 0, 0.0522, 0.5], ["Te", "4c", 0.1307, 0.7986, 0.8459], ["Se", "4c", 0.114, 0.2608, 0.3693]], "relaxed_in": "r²SCAN+rVV10", "starting_structure": "a calculated one from the Open Quantum Materials Database"}, "ground_state": {"method": "r²SCAN+rVV10", "program": "dft", "energy_above_hull_meV_per_atom": 34, "magnetic_order": "none"}, "notes_on_the_results": {"notes": ["By Löwdin's projections, Ge's p orbital along the axis of Vzz holds 0.78 electrons, and the two across it 0.76 each on average. These counts move charge from anions to cations, so they compare only between sites with like neighbours, and to about 0.03 electron. In our tests an imbalance of under 0.2 electron followed the gradient poorly."]}, "run_times": {"this_property": ["r²SCAN+rVV10 single point with electric field gradients (8 atoms, 180 k-points): 38 s on 4 vCPUs (AMD EPYC).", "r²SCAN+rVV10 single point (8 atoms, 180 k-points): 47 s on 4 vCPUs (AMD EPYC).", "Together these used 5.7 vCPU-minutes."]}}